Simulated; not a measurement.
{"formula": "EuCo2Al9", "space_group": "P6/mmm", "property": "magnetic ordering temperature, exchange couplings and magnons", "method": {"name": "r²SCAN+U (U = 5.4 eV on Eu) linear response, with a classical Monte Carlo", "program": "The DFT code and UppASD 6.0.2"}, "notes": ["These values belong to the calculated collinear order, which may well not be the real one, and another order would have others.", "The spins are turned slightly, with all the electrons free to relax, and the energy is mapped on E = −Σ J e·e over pairs of unit vectors, so a positive J favours parallel spins.", "The model leaves out anisotropy, which can hold a collinear order against a small gain.", "The Curie–Weiss temperature is much rougher than an ordering temperature, and can have the wrong sign where couplings compete.", "A coupling's neighbours are the number of such pairs that an atom of its first site has, on average.", "The remaining notes are on the crystal's structure and ground state.", "r²SCAN puts Eu's filled 4f levels too high, which narrows the gap of a compound of divalent Eu or closes it, and its volume can be 5% too small.", "r²SCAN can choose the wrong magnetic order in a metal."], "caution": "Some of these results are doubtful; see the notes after them.", "values": {"curie_temperature_K": null, "mean_field_temperature_K": null, "curie_weiss_temperature_K": -9.9, "model_keeps_the_order": false, "magnon_bandwidth_meV": null, "mean_spins_with_what_they_induce_μB": {"Eu": 7.01}, "chief_couplings": [{"pair": "Eu–Eu", "distance_Å": 3.88, "neighbours": 2, "J_meV": -0.3}, {"pair": "Eu–Eu", "distance_Å": 7.76, "neighbours": 2, "J_meV": -0.44}, {"pair": "Eu–Eu", "distance_Å": 8.73, "neighbours": 12, "J_meV": -0.1}, {"pair": "Eu–Eu", "distance_Å": 11.02, "neighbours": 12, "J_meV": -0.04}, {"pair": "Eu–Eu", "distance_Å": 11.64, "neighbours": 2, "J_meV": 0.08}, {"pair": "Eu–Eu", "distance_Å": 14.09, "neighbours": 12, "J_meV": 0.04}]}, "structure": {"cell": {"a": 7.818, "c": 3.882}, "sites": [["Eu", "1a", 0, 0, 0], ["Co", "2c", "1/3", "2/3", 0], ["Al", "3f", 0.5, 0, 0], ["Al", "6m", 0.2141, 0.4282, 0.5]], "relaxed_in": "r²SCAN", "starting_structure": "a measured one from the Crystallography Open Database"}, "ground_state": {"method": "r²SCAN", "program": "dft", "energy_above_hull_meV_per_atom": 0, "magnetic_order": "ferromagnetic", "kind_of_order_is_decided_in_this_method": false}, "notes_on_the_results": {"notes": ["Europium's couplings are weak, so they can be sensitive to the PAW data, to the U, and to the orbitals on which that acts, which here are orthogonalised pseudo-atomic ones.", "In this calculation it is a metal.", "All of one atom's couplings add up to: Eu −2.56 meV. The model fades them out between 12 and 24 Å, and each sum is of the faded ones, though the chief couplings are given whole.", "Cooled in UppASD, the model ends in a spiral with a period of about 13 Å, 2.2 meV per spin below this order. In that state the Eu–Eu pairs at 7.76 Å that are parallel in this order have a mean cosine of −0.85, and the Eu–Eu pairs at 8.73 Å that are parallel in this order have a mean cosine of −0.27.", "In a classical Monte Carlo (UppASD) the cooled state orders at 4.8 K, against 6.8 K in mean field. Since that state isn't the collinear order that was calculated, neither of its temperatures is given as a value. Couplings from small turns may not hold so far from the calculated order, so they suggest only that turning some spins would lower it.", "The response is on a k-mesh of 637 points, with a smearing of 0.1 eV.", "A metal's distant couplings converge slowly. In our test on 142 metals of up to 16 atoms, by the force theorem, a k-mesh 1.5 times as fine, with the couplings faded out by 36 Å, changed the mean-field temperature by a median 1%. It changed those stiffnesses and magnon speeds that we would give as values by a median 3%, and one in ten by over 14%, and it reversed the order's stability against small turns in 9 of the metals.", "The remaining notes are on the crystal's structure and ground state.", "The magnetic order is undecided, since the lowest states are too close to rank with confidence."]}, "run_times": {"this_property": ["r²SCAN+U single point (12 atoms, 112 k-points, spin-polarised, light settings): 11 s on 4 vCPUs (AMD EPYC).", "r²SCAN+U single point with exchange couplings (12 atoms, 637 k-points, spin-polarised): 15 min on 8 vCPUs (Intel Xeon).", "UppASD, classical Heisenberg Monte Carlo temperature scan with the model's ground state (1 spin and 150 couplings per cell, supercells of some thousands of spins): 3.5 min on 2 vCPUs (AMD EPYC).", "Together these used 2.2 vCPU-hours."]}}